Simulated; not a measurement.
{"formula": "Mg2FeSbO6", "space_group": "P2_1/m", "property": "magnetic ground state among collinear orders", "method": {"name": "r²SCAN+U (U = 2.5 eV on Fe)", "program": "dft", "known_error": "On oxides and halides with a U in our tests, it told rightly whether a magnet has a net moment or is an antiferromagnet in 158 of 184, missed measured ordered moments by 0.3 μB on average, and gave an order to 10 of 11 that really have none. Its competing phases and elements may have used any of our builds. Put on one zero, their energies agreed within 0.13 meV per atom in nine of ten, but about one magnetic run in fifty ended in another state."}, "notes": ["The moments are spins alone, and a site's is that within a sphere whose radius is about 0.4 of its atom's shortest bond.", "A label such as O3 counts that element's sites, in the structure's order.", "The values with spin–orbit coupling rest on a further run, with no atom moved and the spins started along c. All the others leave it out.", "In our tests on oxides, the gap in r²SCAN with a U missed measured ones by 0.5 eV on average, and was about as often too wide as too narrow."], "caution": "Some of these results are doubtful; see the notes after them.", "structure": {"cell": {"a": 5.143, "b": 7.54, "c": 5.339, "beta": 90.61}, "sites": [["Mg", "2e", 0.0184, 0.25, 0.5701], ["Mg", "2e", 0.5068, 0.25, 0.0376], ["Fe", "2a", 0, 0, 0], ["Sb", "2d", 0.5, 0, 0.5], ["O", "2e", 0.6384, 0.25, 0.429], ["O", "2e", 0.8787, 0.25, 0.9313], ["O", "4f", 0.1829, 0.0691, 0.3226], ["O", "4f", 0.3283, 0.069, 0.8105]], "relaxed_in": "r²SCAN+U (U = 2.5 eV on Fe)", "starting_structure": "a calculated one from the Alexandria database"}, "values": {"magnetic_order": "antiferromagnetic", "kind_of_order_is_decided_in_this_method": true, "net_moment_μB_per_formula_unit": 0.0, "site_moments_μB": {"Fe": [4.01, -4.01], "O3": [0.07, -0.07], "O4": [0.06, -0.06]}, "with_spin_orbit": {"sizes_of_spin_moments_μB": {"Fe": 4.01}}, "without_it_on_the_same_k_points": {"sizes_of_spin_moments_μB": {"Fe": 4.01}}, "list_of_orders": [{"order": "the ground state's order (spins opposed in all of the Fe–Fe pairs at 3.78 Å, all at 5.15 Å, all at 5.34 Å and none at 7.38 Å)", "energy_meV_per_magnetic_atom": -71}, {"order": "spins opposed in all of the Fe–Fe pairs at 3.78 Å, none at 5.15 Å, all at 5.34 Å and all at 7.38 Å", "energy_meV_per_magnetic_atom": -69}, {"order": "spins opposed in all of the Fe–Fe pairs at 3.78 Å, half at 5.15 Å, half at 5.34 Å and none at 7.38 Å", "energy_meV_per_magnetic_atom": -67}, {"order": "spins opposed in all of the Fe–Fe pairs at 3.78 Å, half at 5.15 Å, half at 5.34 Å and all at 7.38 Å", "energy_meV_per_magnetic_atom": -67}, {"order": "parallel spins", "energy_meV_per_magnetic_atom": 0}]}, "ground_state": {"method": "r²SCAN+U", "program": "dft", "energy_above_hull_meV_per_atom": 87}, "notes_on_the_results": {"notes": ["By their coarse meshes of k-points, the list's energies can be several meV off.", "Another structure of this formula, one from Alexandria in space group R3, lies 71 meV per atom below the crystal.", "Spins are opposed in all of the Fe–Fe pairs at 3.77 Å and in all at 5.14 Å.", "This is the lowest state found from 15 collinear starts. The list's distances and energies, per Fe, are from rougher runs with fewer k-points, on the structure relaxed from parallel spins. With the two compared states relaxed and with the full k-points, this state lies 73 meV per Fe below parallel spins. The list leaves out further states, from −65 up."]}}